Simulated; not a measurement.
{"formula": "K2Tl3NpS6", "space_group": "C2/m", "property": "electric field gradients and quadrupole couplings", "method": {"name": "r²SCAN+rVV10", "program": "dft", "known_error": "In our tests on 74 crystals, 83 quadrupole couplings of various elements lay typically 10% from the measured ones, and within 25% four times in five, though small ones can be far off."}, "notes": ["The gradients are for atoms at rest. Vzz is the tensor's principal value of largest size. A coupling is the size of eQVzz/h, for the isotope's tabulated quadrupole moment Q (Stone, IAEA, INDC(NDS)-0833, 2021). A site's number counts its element's sites in the structure's order.", "Spin–orbit coupling is left out, which can move the gradients at and beside Tl and Np. In our tests it moved some heavy elements' by next to nothing, and Bi's in Bi₂Se₃ by over half.", "We haven't compared a gradient at Tl1 and Tl2 with measurement, so the known error doesn't cover it.", "The remaining notes are on the crystal's structure and ground state.", "Without spin–orbit coupling, a narrow gap in r²SCAN+rVV10 of a compound of Sb, Te, Hg or Tl can be too wide as well as too narrow.", "With spin–orbit coupling a gap in r²SCAN+rVV10 is usually too narrow, so it needn't be nearer the real one than the gap without."], "caution": "Some of these results are doubtful; see the notes after them.", "values": {"sites": {"K": {"Vzz_1e21_V_per_m2": 1.35, "asymmetry": 0.34, "Vzz_axis": "at 65° to its shortest bond (to S)", "isotope": "39K", "quadrupole_coupling_size_MHz": 1.97, "highest_NQR_line_MHz": 1.0}, "Tl1": {"Vzz_1e21_V_per_m2": 21.6, "asymmetry": 0.3}, "Tl2": {"Vzz_1e21_V_per_m2": 6.28, "asymmetry": 0.69}, "Np": {"Vzz_1e21_V_per_m2": null}, "S1": {"Vzz_1e21_V_per_m2": -2.27, "asymmetry": 0.67, "isotope": "33S", "quadrupole_coupling_size_MHz": 3.81, "highest_NQR_line_MHz": 2.04}, "S2": {"Vzz_1e21_V_per_m2": 2.23, "asymmetry": 0.87, "isotope": "33S", "quadrupole_coupling_size_MHz": 3.73, "highest_NQR_line_MHz": 2.09}}}, "structure": {"cell": {"a": 7.552, "b": 12.926, "c": 7.268, "beta": 109.33}, "sites": [["K", "4g", 0, 0.1651, 0], ["Tl", "2c", 0, 0, 0.5], ["Tl", "4h", 0, 0.3343, 0.5], ["Np", "2b", 0, 0.5, 0], ["S", "4i", 0.3036, 0, 0.2267], ["S", "8j", 0.2056, 0.3653, 0.2091]], "relaxed_in": "r²SCAN+rVV10", "starting_structure": "a calculated one from the Alexandria database"}, "ground_state": {"method": "r²SCAN+rVV10", "program": "dft", "energy_above_hull_meV_per_atom": 137, "magnetic_order": "none"}, "notes_on_the_results": {"notes": ["In 10²¹ V/m², Vzz comes out as −8.96 (asymmetry 0.15) at Np. That isn't given as a value, since the f shell may be partly filled, and this calculation can't be relied on for which of its orbitals are filled.", "Where the asymmetry is near 1, Vzz's sign and axis say little."]}, "run_times": {"this_property": ["r²SCAN+rVV10 single point with electric field gradients (12 atoms, 5×5×5 k-mesh): 30 s on 16 vCPUs (AMD EPYC)."]}}